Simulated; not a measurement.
{"property": "binding energies and charge levels of a defect pair", "host": "silicon", "formula": "Si", "space_group": "Fd-3m", "defect": "an interstitial Li next to an interstitial O", "symbol": "Li_i–O_i", "method": "The defects' values and the gaps are calculated by DFT, and not measured. The main ones are the hybrid HSE06's, with r²SCAN's beside them where those were obtained. The program is the DFT code, a plane-wave PAW code, at 420 eV, with one mean-value k-point in each supercell. In every functional the cell is held at r²SCAN's lattice, and the host's sites and the distances between them are r²SCAN's. At each charge r²SCAN relaxed many starts in the small cell (sites, bonds made or broken, spins and random moves), and the best of those in the main cell. HSE06 then relaxed the best few at the charges that might be stable, with further starts where a carrier might settle on one atom. In the main cell the lowest states' energies add r²SCAN's change from that k-point to a 2×2×2 mesh. Charged cells have Kumagai and Oba's correction (Phys. Rev. B 89, 195205), by our own code, with the static permittivity. Band edges are the perfect crystal's in the same functional, a hybrid's from a coarse mesh plus r²SCAN's change to a fine one, and they aren't shifted to the measured gap. As a check of the size, r²SCAN's lowest structures were relaxed again in the large cell. There is no spin–orbit coupling, dispersion term or vibrational energy. Each run's spin is collinear and fixed. Open shells with no net spin were tried only on dangling bonds in a covalent crystal, or where some moments had turned over by themselves. Holes on separate anions were mostly tried only with parallel spins, so their net spin is undecided.", "known_error": "Against 60 measured levels of pairs, most of them in Si and none a deep one in an oxide, this method's HSE06 missed by 0.09 eV on average and by at most 0.42, so close levels or spins may be in the wrong order, and 14 of the 60 came out metastable or at or beyond a band's edge. Against 18 measured binding energies HSE06 missed by 0.21 eV on average and by at most 0.74, nearly always binding too strongly. Other functionals' values weren't checked against measurements. Levels in wide-gap oxides and nitrides are probably less sure, since they move with the share of exact exchange. The large cell moved about 95% of r²SCAN's levels and bindings by 0.09 eV or less, though it tends to move a layered host's further. Searching 61 defects again, with three times the random moves, found a lower state in HSE06 for 5 of them, by 0.2 to 0.5 eV, and at 7 of 183 stable charges.", "definitions": "The two parts are nearest neighbours of their kinds of site, and an interstitial lies beside its partner or on an atom beside it. A binding energy is the separate parts' energy less the pair's, so it's positive where they attract. At a fixed charge the parts share it in the cheapest way that their counted states allow, which may leave a hole (h⁺) or an electron (e⁻) to the crystal. At a given Fermi level each has its own stable charge, and electrons come and go at that level. A neutral defect is the lowest of its neutral state and its charged ones with their carriers given to the crystal, at the band's edge or self-trapped. Each charge has the lowest sites, shape and spin that were found for it, so a level may join states on unlike sites. Levels are thermodynamic. Stable charges, structures and unlabelled values are HSE06's. A level at or just beyond an edge is of a localised state, and may lie inside the real gap, above all where HSE06's is too narrow. Another functional's values are for the same charges, from its own valence band, and may lie outside its own gap. They're left out where no such state was obtained in it, or its lowest isn't counted. A state isn't counted if a carrier has over 30% of its weight spread on the far half of the atoms, so shallow, hydrogen-like levels are missing, and such a donor or acceptor shows as charged across the gap. Nor is one in which the host breaks down at an extreme charge, by joining its anions with more holes than the parts bring or by further atoms leaving their sites, though most that have a milder charge's shape do count, as do most pairs with v_O at +2. Such states weren't searched in full. A state's energy is its cell's less the perfect cell's, with its electrons exchanged at the valence band's top and no reservoir for its atoms. Its nearest atoms are in Å from its middle. An atom's moment is the spin in its share of the cell, which can be a neighbour's dangling bond's. A small v is a vacancy.", "notes_with_values_in_HSE06_unless_they_name_another_method": [], "band_gap_eV": {"HSE06": 1.14, "r2SCAN": 0.77}, "binding_energies": {"at_fixed_charge": [{"reaction": "Li_i(+1) + O_i(0) → Li_i–O_i(+1)", "binding_eV": {"HSE06": 0.4, "r2SCAN": 0.4, "r2SCAN_in_the_large_cell": 0.41}}], "by_fermi_level_in_HSE06": [{"fermi_level": "the valence band's top", "reaction": "Li_i(+1) + O_i(0) → Li_i–O_i(+1)", "binding_eV": {"HSE06": 0.4}}, {"fermi_level": "mid-gap", "reaction": "Li_i(+1) + O_i(0) → Li_i–O_i(+1)", "binding_eV": {"HSE06": 0.4}}, {"fermi_level": "the conduction band's bottom", "reaction": "Li_i(+1) + O_i(0) → Li_i–O_i(+1)", "binding_eV": {"HSE06": 0.4}}], "between_neutral_defects_in_HSE06": {"binding_eV": {"HSE06": 0.4}, "with_their_carriers_in_the_crystal": ["Li_i–O_i(+1)", "Li_i(+1)"]}}, "stable_charges_in_HSE06": [1], "charge_transition_levels": [], "parts_alone": {"Li_i": {"stable_charges_in_HSE06": [1], "charge_transition_levels": []}, "O_i": {"stable_charges_in_HSE06": [0], "charge_transition_levels": []}}, "states": [{"method": "HSE06, with r²SCAN's change to the finer mesh in its energy", "charge": 1, "stable_for_fermi_levels_eV": [0.0, 1.14], "net_spin_μB": 0, "structure": "One O lies between the sites, with 2 Si at 1.64 to 1.65 Å and 1 Li at 1.85 Å. One Li lies between the sites, with 1 O at 1.85 Å and 10 Si at 2.50 to 2.89 Å. Those two atoms are 1.85 Å apart. Of the host's other atoms, these have drawn apart: Si–Si from 2.36 to 3.24 Å.", "energy_eV": {"HSE06": -772.96}, "of_which_Kumagai_Oba_correction_eV": 0.142, "nearest_atoms": ["O -0.29 -0.83 0.29", "Li 0.29 0.83 -0.29", "Si 0.53 -1.98 -0.53", "Si -1.36 -0.16 1.36", "Si 1.66 2.37 1.12", "Si -1.12 2.37 -1.65", "Si 1.81 -0.47 -1.81", "Si 3.02 0.95 -0.29", "Si 0.29 0.95 -3.02", "Si 0.23 1.09 2.57", "Si -2.57 1.09 -0.23", "Si 0.28 3.71 -0.27", "Si -1.06 -3.20 -1.72", "Si 1.73 -3.20 1.06"], "next_state_found": {"method": "HSE06", "higher_by_eV": {"HSE06": 0.4}, "net_spin_μB": 0, "structure": "One Li lies between the sites, with 10 Si at 2.42 to 2.80 Å. One O lies between the sites, with 2 Si at 1.60 to 1.62 Å. Those two atoms are 3.48 Å apart. Of the host's other atoms, these have drawn apart: Si–Si from 2.36 to 3.19 Å."}}], "search": {"charges_tried": [-1, 0, 1, 2, 3], "r2SCAN_relaxations_in_the_small_cell": 299, "r2SCAN_relaxations_in_the_main_cell": 6, "HSE06_relaxations": 2}, "host_crystal": {"lattice": "relaxed in r²SCAN", "primitive_cell_Å": ["0.0000 2.7221 -2.7221", "-2.7221 -2.7221 0.0000", "0.0000 2.7221 2.7221"], "atoms_Å": ["Si -2.0415 0.6805 -2.0416", "Si -0.6805 2.0416 2.0416"], "static_permittivity_in_r2SCAN_xx_yy_zz": [11.7, 11.7, 11.7], "supercells": {"small": {"atoms": 64, "nearest_image_Å": 10.9}, "main": {"atoms": 216, "nearest_image_Å": 16.3, "matrix": [[-3, -6, -3], [-3, 0, 3], [-3, 0, -3]], "k_point": [0.23, -0.23, -0.25]}, "large": {"atoms": 512, "nearest_image_Å": 21.8}}}, "run_times": ["search of many r²SCAN relaxations, four at a time, in the small cell, 10 runs (65 to 66 atoms): 387 to 1,113 s each on 16 vCPUs (AMD EPYC).", "r²SCAN relaxation, in the main cell, 7 runs: 70 to 262 s each on 8 vCPUs (AMD EPYC).", "HSE06 band edges, in the primitive cell (2 atoms): 7 s on 32 vCPUs (AMD EPYC).", "r²SCAN band edges, in the primitive cell, 2 runs (2 atoms): 6 to 14 s each on 32 vCPUs (AMD EPYC).", "HSE06 relaxation, in the main cell, 3 runs: 7 to 9 s each on one H100.", "r²SCAN single point, in the main cell on 2×2×2 k-points, 3 runs: 87 to 131 s each on 16 vCPUs (AMD EPYC).", "r²SCAN single point, in the main cell: 67 s on 8 vCPUs (AMD EPYC).", "r²SCAN relaxation, in the large cell: 113 s on 32 vCPUs (AMD EPYC).", "r²SCAN relaxation, in the large cell: 9 s on one H100."]}